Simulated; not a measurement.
{"formula": "Cs7Fe4Te8", "space_group": "Cc", "property": "electric field gradients and quadrupole couplings", "method": {"name": "r²SCAN+rVV10", "program": "dft", "known_error": "In our tests on 74 crystals, none a known magnet or with a U, 83 quadrupole couplings lay typically 10% from the measured ones, but small ones can be far off, and in four salts with nearly degenerate d orbitals Fe's Mössbauer splittings were mostly 1.6 to 3 times too large."}, "notes": ["The gradients are for atoms at rest. Vzz is the tensor's principal value of largest size. A coupling is the size of eQVzz/h, for the isotope's tabulated quadrupole moment Q (Stone, IAEA, INDC(NDS)-0833, 2021). A site's number counts its element's sites in the structure's order.", "Spin–orbit coupling is left out, which can move the gradients at and beside Te. In our tests it moved some heavy elements' by next to nothing, and Bi's in Bi₂Se₃ by over half.", "The gradients are those of the magnetic state, whose order, uneven filling of the orbitals or slight distortion can give a site a gradient or an asymmetry that the structure's symmetry forbids. Where it makes a site's atoms differ, the largest is given. An NQR line leaves out the hyperfine field of that order, which would split it.", "The remaining notes are on the crystal's structure and ground state.", "r²SCAN's large moments can open a gap in a chalcogenide or pnictide of Fe, Co or Ni that is really a metal, as FeSe is, though a real gap may also be over twice as wide.", "r²SCAN+rVV10 can choose the wrong magnetic order, or give one to a crystal that really has none."], "caution": "Some of these results are doubtful; see the notes after them.", "structure": {"cell": {"a": 20.54, "b": 9.295, "c": 18.146, "beta": 117.91}, "sites": [["Cs", "4a", 0, 0.2326, 0], ["Cs", "4a", 0.0026, 0.2514, 0.2529], ["Cs", "4a", 0.0202, 0.2497, 0.5272], ["Cs", "4a", 0.021, 0.2546, 0.7795], ["Cs", "4a", 0.265, 0.2594, 0.6402], ["Cs", "4a", 0.2663, 0.2469, 0.8815], ["Cs", "4a", 0.2687, 0.2339, 0.4095], ["Fe", "4a", 0.2037, 0.3523, 0.1709], ["Fe", "4a", 0.2153, 0.1307, 0.0624], ["Fe", "4a", 0.3163, 0.3297, 0.1145], ["Fe", "4a", 0.318, 0.1314, 0.2162], ["Te", "4a", 0.1259, 0.03, 0.4387], ["Te", "4a", 0.1269, 0.4931, 0.712], ["Te", "4a", 0.1766, 0.402, 0.018], ["Te", "4a", 0.1794, 0.0825, 0.1838], ["Te", "4a", 0.3425, 0.4031, 0.2678], ["Te", "4a", 0.3534, 0.0625, 0.0958], ["Te", "4a", 0.3963, 0.4969, 0.074], ["Te", "4a", 0.402, 0.0271, 0.8433]], "relaxed_in": "r²SCAN+rVV10", "starting_structure": "a measured one from the Crystallography Open Database"}, "values": {"sites": {"Cs1": {"Vzz_1e21_V_per_m2": 5.83, "asymmetry": 0.31, "Vzz_axis": "at 77° to its shortest bond (to Te)", "isotope": "133Cs", "quadrupole_coupling_size_MHz": 0.484, "highest_NQR_line_MHz": 0.103}, "Cs2": {"Vzz_1e21_V_per_m2": -2.22, "asymmetry": 0.91, "Vzz_axis": "at 88° to its shortest bond (to Te)", "isotope": "133Cs", "quadrupole_coupling_size_MHz": 0.184, "highest_NQR_line_MHz": 0.036}, "Cs3": {"Vzz_1e21_V_per_m2": 2.02, "asymmetry": 0.91, "Vzz_axis": "at 41° to its shortest bond (to Te)", "isotope": "133Cs", "quadrupole_coupling_size_MHz": 0.167, "highest_NQR_line_MHz": 0.033}, "Cs4": {"Vzz_1e21_V_per_m2": -4.91, "asymmetry": 0.97, "isotope": "133Cs", "quadrupole_coupling_size_MHz": 0.408, "highest_NQR_line_MHz": 0.078}, "Cs5": {"Vzz_1e21_V_per_m2": -9.01, "asymmetry": 0.33, "Vzz_axis": "along b", "isotope": "133Cs", "quadrupole_coupling_size_MHz": 0.748, "highest_NQR_line_MHz": 0.158}, "Cs6": {"Vzz_1e21_V_per_m2": 4.62, "asymmetry": 0.46, "Vzz_axis": "at 82° to its shortest bond (to Te)", "isotope": "133Cs", "quadrupole_coupling_size_MHz": 0.383, "highest_NQR_line_MHz": 0.08}, "Cs7": {"Vzz_1e21_V_per_m2": 5.15, "asymmetry": 0.54, "Vzz_axis": "at 79° to its shortest bond (to Te)", "isotope": "133Cs", "quadrupole_coupling_size_MHz": 0.427, "highest_NQR_line_MHz": 0.089}, "Fe1": {"Vzz_1e21_V_per_m2": -1.99, "asymmetry": 0.07}, "Fe2": {"Vzz_1e21_V_per_m2": -9.2, "asymmetry": 0.08}, "Fe3": {"Vzz_1e21_V_per_m2": -9.04, "asymmetry": 0.07}, "Fe4": {"Vzz_1e21_V_per_m2": -9.04, "asymmetry": 0.02}, "Te1": {"Vzz_1e21_V_per_m2": 12.8, "asymmetry": 0.15}, "Te2": {"Vzz_1e21_V_per_m2": 12.6, "asymmetry": 0.02}, "Te3": {"Vzz_1e21_V_per_m2": -9.83, "asymmetry": 0.57}, "Te4": {"Vzz_1e21_V_per_m2": -9.29, "asymmetry": 0.6}, "Te5": {"Vzz_1e21_V_per_m2": -10.2, "asymmetry": 0.63}, "Te6": {"Vzz_1e21_V_per_m2": 16.9, "asymmetry": 0.06}, "Te7": {"Vzz_1e21_V_per_m2": 12.6, "asymmetry": 0.18}, "Te8": {"Vzz_1e21_V_per_m2": 12.4, "asymmetry": 0.16}}}, "ground_state": {"method": "r²SCAN+rVV10", "program": "dft", "energy_above_hull_meV_per_atom": 0, "magnetic_order": "antiferromagnetic"}, "notes_on_the_results": {"notes": ["Where the asymmetry is near 1, Vzz's sign and axis say little.", "The remaining notes are on the crystal's structure and ground state.", "The crystal's relaxation began in space group C2/c with 38 atoms in the primitive cell, and didn't keep that symmetry."]}, "run_times": {"this_property": ["r²SCAN+rVV10 single point with electric field gradients (38 atoms, 30 k-points, spin-polarised): 6.5 min on 16 vCPUs (AMD EPYC)."]}}